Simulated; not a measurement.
{"formula": "SrZnSbF", "space_group": "P4/nmm", "property": "refractive index and optical absorption", "method": {"name": "r²SCAN with spin–orbit coupling, by independent particles, with the shift that would give HSE06's gap without the coupling, and without excitons, local fields or phonons", "program": "dft"}, "notes": ["Optical spectrum by independent particles, in the DFT code with r²SCAN and spin–orbit coupling, on the structure that r²SCAN relaxed, without excitons, local fields or phonons. Each transition is smeared by 0.1 eV, which limits how well an onset is placed.", "The remaining notes are on the crystal's structure and ground state.", "With spin–orbit coupling a gap in r²SCAN is usually too narrow, so it needn't be nearer the real one than the gap without."], "caution": "Some of these results are doubtful; see the notes after them.", "values": {"refractive_index_at_589_nm": null, "onset_of_direct_absorption_at_1_per_μm_eV": null}, "structure": {"origin_choice": 2, "cell": {"a": 4.295, "c": 9.472}, "sites": [["Sr", "2c", 0.25, 0.25, 0.3619], ["Zn", "2a", 0.75, 0.25, 0], ["Sb", "2c", 0.25, 0.25, 0.8228], ["F", "2b", 0.75, 0.25, 0.5]], "relaxed_in": "r²SCAN", "starting_structure": "a calculated one from the Materials Project"}, "ground_state": {"method": "r²SCAN", "program": "dft", "energy_above_hull_meV_per_atom": 0, "magnetic_order": "none"}, "notes_on_the_results": {"notes": ["Since the unshifted direct gap with the coupling is so narrow, none of the figures in these notes is given as a value.", "Every transition is moved up by 0.39 eV, which without the coupling would make the least direct gap 0.56 eV, as in HSE06. The coupling narrows r²SCAN's least direct gap by 0.16 eV, to 0.02 eV, which the shift makes 0.40 eV. It narrows r²SCAN's band gap by 0.16 eV, and the same change turns the 0.56 eV in HSE06 into 0.40 eV.", "Averaged over polarisations, absorption reaches 1 per μm (10⁴ cm⁻¹) at 2.46 eV, which is 2.06 eV above the band gap of 0.40 eV, and 10 per μm at 2.84 eV. At 589 nm (2.10 eV) it is 0.24 per μm. Direct absorption that is under 1 per μm, but can still matter in a thick piece, begins at the least direct gap of 0.40 eV.", "Some polarisation reaches 1 per μm at 2.44 eV, and at 2.74 eV all of them do, a spread of 0.31 eV. By axis, it is first reached at 2.44 eV across c and 2.74 eV along c.", "Up to 7 eV, the mean ε₂ has peaks of 16 at 3.3 eV and 23 at 4.5 eV.", "With the ions held, the mean permittivity is 8.81 in the static limit, for a long-wave index of 2.97 and a birefringence of 0.301. At 589 nm the mean refractive index is 3.36 (3.55 across c and 2.96 along c), with a birefringence of 0.586. That photon's energy lies above the direct gap, so the index there is the real part of a complex one, and can change fast with the wavelength. The mean index rises by 0.5843 from 656 to 486 nm, for an Abbe number of 4.1, which doesn't count, since the crystal absorbs at or near those wavelengths.", "Sunlight (AM1.5G) offers 67.0 mA/cm² above the band gap of 0.40 eV, of which a film 500 nm thick on a mirror, with no reflection at its front, absorbs 12.5. With only the radiative loss of a perfect absorber with that gap, the film's efficiency would be 1.3%.", "Without the coupling, by the same functional and shift, absorption would reach 1 per μm at 2.55 eV, which is 1.99 eV above its band gap of 0.56 eV; the spread between polarisations would be 0.27 eV; at 589 nm the absorption would be 0.22 per μm and the index 3.36; the film's efficiency would be 2.0%.", "The shift exceeds the unshifted direct gap with the coupling, so the strength of the absorption near the edge is uncertain. With the coupling the unshifted direct gap is under 0.15 eV. In this sum one k-point at so narrow a gap stands for its whole cell of the mesh, or is missed, so the absorption near the edge and the permittivity can be out several times over.", "The remaining notes are on the crystal's structure and ground state.", "In r²SCAN, a gap as narrow as this crystal's is often half the real one, or less."], "on_the_method": {"known_error": "Our tests don't cover a spectrum that fails its checks."}}, "run_times": {"this_property": ["HSE06 single point (8 atoms, 147 k-points): 27 s on 16 vCPUs (AMD EPYC).", "HSE06 single point with band energies, 5 runs (8 atoms, 147 k-points): from 54 s (bands at 5 k-points) to 1.9 min (bands at 9 k-points) on 16 vCPUs, summing to 6.5 min.", "r²SCAN+SOC single point with band energies (8 atoms, 100 k-points, with a search for the band edges): 1.9 min on 16 vCPUs (AMD EPYC).", "r²SCAN+SOC ground state and band symmetries (8 atoms, 144 k-points): 35 s on 16 vCPUs (AMD EPYC).", "r²SCAN+SOC single point with independent-particle optics (8 atoms, 128 k-points, 3,456-point k-mesh for the optics, 88 empty bands): 8.7 min on 16 vCPUs (AMD EPYC).", "r²SCAN single point with independent-particle optics (8 atoms, 128 k-points, 3,456-point k-mesh for the optics, 44 empty bands): 46 s on 16 vCPUs (AMD EPYC).", "r²SCAN single point with independent-particle optics (8 atoms, 192 k-points, 44 empty bands): 3.7 min on 4 vCPUs (AMD EPYC).", "Together these used 5.3 vCPU-hours."]}}